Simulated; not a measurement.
{"series": "on α-cristobalite SiO₂(101) with 4.9 single silanols per nm²: first SiH₂(NEt₂)₂ binds at O–H and loses NEt₂ as HNEt₂; and in this step the radical R takes a hydrogen from the grafted group's central atom", "what_changes": "the radical R", "about": "These values are gathered from the members' own records, and the series may have further members that aren't given here. A pair of members is compared in the methods that have both. The methods disagree on it if two put it in opposite orders, each by more than any stated margin, and it's otherwise too close to tell if one is within that margin. Signs are counted likewise. A percentage is null where the mean size is within the margin. Agreement between methods doesn't show that they're right.", "quantities": [{"quantity": "the largest rise on the whole way from the reactants to the products, any desorption included, in eV", "methods_and_checks": ["Plane-wave PAW DFT on slabs in VASP 6.6.1, with no zero-point terms. A learned potential proposed the structures, r²SCAN+rVV10 converged them, and any other method is a single point on those. This sort of step hasn't been checked against measurements. Where 17 of our saddles' energies from the gas were set against experiments, mostly for small molecules on silicon and metals, r²SCAN+rVV10 was off by 0.38 eV on average (70% of their mean size), and too low in 16. On the same structures the error was 0.30 eV (55%) in rev-vdW-DF2, 0.28 eV (51%) in RPBE. These checks, and any counts of repeated searches, are from calculations in our DFT code, another code. On our DFT code's structures for 81 cases, VASP's barriers and energies differed from that code's by a mean 0.016 eV in r²SCAN+rVV10 (1.4% of their mean size), by 0.009 eV or less in HSE06-D3(BJ) and RPBE (under 1%), and by 0.031 eV in rev-vdW-DF2 (3%). In the 38 quickest of 64 cases that were repeated whole, r²SCAN+rVV10's values differed by a median 0.013 eV (1%). But three of those searches ended with another path or site, and had values up to fourfold, or 1.5 eV, apart. RPBE has no dispersion term, so can put a state that dispersion binds, as it does a large adsorbed molecule, far too high. The methods' agreement is therefore also counted without it. A value “on a cluster” is a hybrid's on the slab, corrected to the named method on a cluster that is cut from it, and so isn't independent of that hybrid's."], "members": [{"member": "NH₂", "note": "Its own record lists a doubt. Its radical was aimed by rule, with no wider search. It takes a hydrogen bond from an OH at the path's start and at its top saddle.", "r²SCAN+rVV10": 0.56, "CCSD(T) on a cluster": 0.53, "HSE06-D3(BJ)": 0.55, "rev-vdW-DF2": 0.53, "RPBE": 0.21, "ωB97M-V on a cluster": 0.53}, {"member": "OH", "note": "No saddle was found. Its radical was aimed by rule, with no wider search.", "r²SCAN+rVV10": 0.64, "CCSD(T) on a cluster": 0.57, "HSE06-D3(BJ)": 0.58, "rev-vdW-DF2": 0.57, "RPBE": 0.18, "ωB97M-V on a cluster": 0.57}], "agreement": {"margin": 0.03, "all methods but CCSD(T) on a cluster and RPBE and ωB97M-V on a cluster": {"on_each_member's_sign": {"agree": 2, "disagree": 0}, "on_each_pair's_order": {"agree": 0, "disagree": 0, "too_close_to_tell": 1}}, "all methods": {"on_each_member's_sign": {"agree": 2, "disagree": 0}, "on_each_pair's_order": {"agree": 0, "disagree": 0, "too_close_to_tell": 1}}, "HSE06-D3(BJ) against r²SCAN+rVV10": {"on_each_member's_sign": {"agree": 2, "disagree": 0}, "on_each_pair's_order": {"agree": 0, "disagree": 0, "too_close_to_tell": 1}, "mean_difference": -0.035, "mean_absolute_difference_as_percent_of_the_mean_size": 5.8, "mean_absolute_difference_in_changes_between_members_as_percent_of_their_mean_size": 62.5}, "rev-vdW-DF2 against r²SCAN+rVV10": {"on_each_member's_sign": {"agree": 2, "disagree": 0}, "on_each_pair's_order": {"agree": 1, "disagree": 0}, "mean_difference": -0.05, "mean_absolute_difference_as_percent_of_the_mean_size": 8.3, "mean_absolute_difference_in_changes_between_members_as_percent_of_their_mean_size": 50.0}, "CCSD(T) on a cluster against r²SCAN+rVV10": {"on_each_member's_sign": {"agree": 2, "disagree": 0}, "on_each_pair's_order": {"agree": 1, "disagree": 0}, "mean_difference": -0.05, "mean_absolute_difference_as_percent_of_the_mean_size": 8.3, "mean_absolute_difference_in_changes_between_members_as_percent_of_their_mean_size": 50.0}, "RPBE against r²SCAN+rVV10": {"on_each_member's_sign": {"agree": 2, "disagree": 0}, "on_each_pair's_order": {"agree": 0, "disagree": 0, "too_close_to_tell": 1}, "mean_difference": -0.405, "mean_absolute_difference_as_percent_of_the_mean_size": 67.5, "mean_absolute_difference_in_changes_between_members_as_percent_of_their_mean_size": 137.5}, "ωB97M-V on a cluster against r²SCAN+rVV10": {"on_each_member's_sign": {"agree": 2, "disagree": 0}, "on_each_pair's_order": {"agree": 1, "disagree": 0}, "mean_difference": -0.05, "mean_absolute_difference_as_percent_of_the_mean_size": 8.3, "mean_absolute_difference_in_changes_between_members_as_percent_of_their_mean_size": 50.0}}}, {"quantity": "the reaction energy, in eV", "methods_and_checks": ["Plane-wave PAW DFT on slabs in VASP 6.6.1, with no zero-point terms. A learned potential proposed the structures, r²SCAN+rVV10 converged them, and any other method is a single point on those. This sort of step hasn't been checked against measurements. Where 17 of our saddles' energies from the gas were set against experiments, mostly for small molecules on silicon and metals, r²SCAN+rVV10 was off by 0.38 eV on average (70% of their mean size), and too low in 16. On the same structures the error was 0.30 eV (55%) in rev-vdW-DF2, 0.28 eV (51%) in RPBE. These checks, and any counts of repeated searches, are from calculations in our DFT code, another code. On our DFT code's structures for 81 cases, VASP's barriers and energies differed from that code's by a mean 0.016 eV in r²SCAN+rVV10 (1.4% of their mean size), by 0.009 eV or less in HSE06-D3(BJ) and RPBE (under 1%), and by 0.031 eV in rev-vdW-DF2 (3%). In the 38 quickest of 64 cases that were repeated whole, r²SCAN+rVV10's values differed by a median 0.013 eV (1%). But three of those searches ended with another path or site, and had values up to fourfold, or 1.5 eV, apart. RPBE has no dispersion term, so can put a state that dispersion binds, as it does a large adsorbed molecule, far too high. The methods' agreement is therefore also counted without it. A value “on a cluster” is a hybrid's on the slab, corrected to the named method on a cluster that is cut from it, and so isn't independent of that hybrid's."], "members": [{"member": "NH₂", "note": "Its own record lists a doubt. Its radical was aimed by rule, with no wider search. It takes a hydrogen bond from an OH at the path's start and at its top saddle.", "r²SCAN+rVV10": -0.75, "CCSD(T) on a cluster": -0.66, "HSE06-D3(BJ)": -0.82, "rev-vdW-DF2": -0.91, "RPBE": -0.86, "ωB97M-V on a cluster": -0.7}, {"member": "OH", "note": "Its radical was aimed by rule, with no wider search.", "r²SCAN+rVV10": -1.21, "CCSD(T) on a cluster": -1.11, "HSE06-D3(BJ)": -1.23, "rev-vdW-DF2": -1.4, "RPBE": -1.31, "ωB97M-V on a cluster": -1.1}], "agreement": {"margin": 0.03, "all methods but CCSD(T) on a cluster and RPBE and ωB97M-V on a cluster": {"on_each_member's_sign": {"agree": 2, "disagree": 0}, "on_each_pair's_order": {"agree": 1, "disagree": 0}}, "all methods": {"on_each_member's_sign": {"agree": 2, "disagree": 0}, "on_each_pair's_order": {"agree": 1, "disagree": 0}}, "HSE06-D3(BJ) against r²SCAN+rVV10": {"on_each_member's_sign": {"agree": 2, "disagree": 0}, "on_each_pair's_order": {"agree": 1, "disagree": 0}, "mean_difference": -0.045, "mean_absolute_difference_as_percent_of_the_mean_size": 4.6, "mean_absolute_difference_in_changes_between_members_as_percent_of_their_mean_size": 10.9}, "rev-vdW-DF2 against r²SCAN+rVV10": {"on_each_member's_sign": {"agree": 2, "disagree": 0}, "on_each_pair's_order": {"agree": 1, "disagree": 0}, "mean_difference": -0.175, "mean_absolute_difference_as_percent_of_the_mean_size": 17.9, "mean_absolute_difference_in_changes_between_members_as_percent_of_their_mean_size": 6.5}, "CCSD(T) on a cluster against r²SCAN+rVV10": {"on_each_member's_sign": {"agree": 2, "disagree": 0}, "on_each_pair's_order": {"agree": 1, "disagree": 0}, "mean_difference": 0.095, "mean_absolute_difference_as_percent_of_the_mean_size": 9.7, "mean_absolute_difference_in_changes_between_members_as_percent_of_their_mean_size": 2.2}, "RPBE against r²SCAN+rVV10": {"on_each_member's_sign": {"agree": 2, "disagree": 0}, "on_each_pair's_order": {"agree": 1, "disagree": 0}, "mean_difference": -0.105, "mean_absolute_difference_as_percent_of_the_mean_size": 10.7, "mean_absolute_difference_in_changes_between_members_as_percent_of_their_mean_size": 2.2}, "ωB97M-V on a cluster against r²SCAN+rVV10": {"on_each_member's_sign": {"agree": 2, "disagree": 0}, "on_each_pair's_order": {"agree": 1, "disagree": 0}, "mean_difference": 0.08, "mean_absolute_difference_as_percent_of_the_mean_size": 8.2, "mean_absolute_difference_in_changes_between_members_as_percent_of_their_mean_size": 13.0}}}]}